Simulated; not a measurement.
{"formula": "ScRh3C", "space_group": "Pm-3m", "property": "electron–phonon coupling and superconductivity", "method": {"name": "An attempt at harmonic phonons and their coupling to the electrons by linear response in r²SCAN, without spin–orbit coupling, and then at the isotropic Eliashberg equations, with an assumed μ* of 0.13, the conventional value (arXiv:cond-mat/9604124), which we take at the phonons' root mean square energy", "program": "dft"}, "notes": ["The DFT code relaxed the crystal again in r²SCAN, where its volume is the same. Linear response gave its harmonic phonons and their coupling to the electrons, on a mesh that stands for a supercell 12 Å wide. The electrons' smearing of 0.4 eV, with which the phonons were calculated, can hide a weak charge-density wave. For the sums over the Fermi surface, the phonons and their coupling were interpolated onto a much denser mesh."], "caution": "Some of these results are doubtful; see the notes after them.", "values": {"electron_phonon_coupling_lambda": null, "superconducting_temperature_K": null}, "structure": {"cell": {"a": 4.069}, "sites": [["Sc", "1a", 0, 0, 0], ["Rh", "3c", 0, 0.5, 0.5], ["C", "1b", 0.5, 0.5, 0.5]], "relaxed_in": "r²SCAN", "starting_structure": "a calculated one from the Materials Project"}, "ground_state": {"method": "r²SCAN", "program": "dft", "energy_above_hull_meV_per_atom": 75, "magnetic_order": "none"}, "notes_on_the_results": {"notes": ["No value is given. It is a semimetal or a poor metal, with a plasma energy of 0.9 eV in r²SCAN, whose few carriers depend too much on the functional and the mesh.", "The run's numbers follow all the same. They may be far off.", "Coupling: λ = 0.05, with 0.05 states per eV per atom at r²SCAN's Fermi level. The density of states is averaged over much less than 0.1 eV, and a mean over that range differs from it. The phonons that couple have a logarithmic mean of 13.4 meV and a root mean square of 19.5 meV, so λ⟨ω²⟩ = 17 meV². That product goes inversely as the mass of the atoms that move, so it weighs light atoms most, and compares the strength of scattering only between crystals of like masses. The highest phonon is 85.1 meV.", "Phonons under 15.4 meV give half of λ. By wavevector, the 2% of the zone that couples most strongly gives half. The three lowest of the 15 branches give 41%. By the atoms that move, Sc gives 0.00, Rh gives 0.04 and C gives 0.00.", "Transition: the isotropic Eliashberg equations give none down to 0.1 K with an assumed repulsion of μ* = 0.13, or even 0.10.", "The coupling makes the electrons 1 + λ = 1.05 times as heavy, and with that their heat capacity over the temperature is γ = 0.61 mJ/(mol K²) per formula unit. The bands alone give a plasma energy of E = 0.9 eV and a Fermi speed of v = 0.30 × 10⁶ m/s, in the mean over directions. With no isotropic transition, no gap, penetration depth or coherence length is given.", "With an eighth of the points on the mesh for the Fermi surface, λ comes out 3% higher. The full mesh's density of states is within 3% of the converged one. The phonons' own mesh wasn't refined. The phonons were calculated directly at none of the wavevectors that would double the primitive cell, so an instability there could be missed."], "on_the_method": {"known_error": "In our tests on 39 superconductors it gave 0.3 to 5.5 times the measured transition temperature, and typically 1.3 times, on 20 its λ was typically 1.5 times the value inferred from experiment, and a few metals that hardly superconduct, or don't, got transitions of up to 12 K. Those runs had passed the checks that this one failed."}}, "run_times": {"this_property": ["r²SCAN single point, 2 runs (5 atoms): 5 s (128 k-points) and 7 s (1,372 k-points) on 4 vCPUs (AMD EPYC).", "r²SCAN relaxation (5 atoms, 9×9×9 k-mesh, 4 steps): 9 s on 4 vCPUs (AMD EPYC).", "r²SCAN DFPT electron–phonon coupling with its ground state, Boltzmann resistivity and Eliashberg equations (5 atoms, 9×9×9 k-mesh, 3×3×3 q-mesh, 24×24×24 fine k- and q-mesh): 22 min on 16 vCPUs (AMD EPYC).", "Together these used 5.9 vCPU-hours."]}}